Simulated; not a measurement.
{"formula": "Zr5AgSb3", "space_group": "P6_3/mcm", "property": "Mössbauer parameters", "of": {"nucleus": "121Sb"}, "method": {"name": "r²SCAN", "program": "dft", "known_error": "In our tests its isomer shifts missed 16 measured ones by 0.5 mm/s on average, and its quadrupole couplings missed 83 measured ones of various elements, three of them Sb's, by 10% in the median."}, "notes": ["The parameters are for atoms at rest. Velocities are for the γ ray of 37.13 keV. The coupling is eQVzz, for the ground level's tabulated quadrupole moment Q of −543 mb (Stone, IAEA, INDC(NDS)-0833, 2021).", "The isomer shift is against InSb, from the density at the nucleus by a straight line that is fitted to the measured shifts of 16 sites. In our tests that line put InSb itself at +0.47 mm/s, and not at zero. How well it ranks similar crystals hasn't been tested.", "Spin–orbit coupling is left out, which can move the gradients at and beside Sb. In our tests it moved some heavy elements' by next to nothing, and Bi's in Bi₂Se₃ by over half."], "structure": {"cell": {"a": 8.707, "c": 5.882}, "sites": [["Zr", "4d", "1/3", "2/3", 0], ["Zr", "6g", 0.2789, 0, 0.25], ["Ag", "2b", 0, 0, 0], ["Sb", "6g", 0.6201, 0, 0.25]], "relaxed_in": "r²SCAN", "starting_structure": "a calculated one from the Materials Project"}, "values": {"sites": {"Sb": {"isomer_shift_mm_per_s": 2.0, "quadrupole_coupling_mm_per_s": -1.37, "Vzz_1e21_V_per_m2": 3.12, "asymmetry": 0.27, "Vzz_axis": "along c"}}}, "ground_state": {"method": "r²SCAN", "program": "dft", "energy_above_hull_meV_per_atom": 0, "magnetic_order": "none"}, "notes_on_the_results": {"notes": ["By Löwdin's projections, Sb's valence shell holds 1.49 s and 3.71 p electrons, of which the p orbital along the axis of Vzz holds 1.22 electrons, and the two across it 1.24 each on average. These counts move charge from anions to cations, so they compare only between sites with like neighbours, and to about 0.03 electron. In our tests an imbalance of under 0.2 electron followed the gradient poorly. In a few test crystals an s electron was worth about −19 mm/s of shift, and a p electron +1."]}, "run_times": {"this_property": ["r²SCAN single point with electric field gradients, 2 runs (18 atoms): 12 s (324 k-points) and 15 s (704 k-points) on 16 vCPUs (AMD EPYC).", "r²SCAN single point (18 atoms, 324 k-points): 15 s on 16 vCPUs (AMD EPYC).", "Together these used 11 vCPU-minutes."]}}